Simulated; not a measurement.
{"formula": "LiTlBiCl5", "space_group": "C2/c", "property": "electric field gradients and quadrupole couplings", "method": {"name": "r²SCAN+rVV10", "program": "dft", "known_error": "In our tests on 74 crystals, 83 quadrupole couplings of various elements lay typically 10% from the measured ones, and within 25% four times in five, though small ones can be far off."}, "notes": ["The gradients are for atoms at rest. Vzz is the tensor's principal value of largest size. A coupling is the size of eQVzz/h, for the isotope's tabulated quadrupole moment Q (Stone, IAEA, INDC(NDS)-0833, 2021, and for Bi arXiv:2503.19488). A site's number counts its element's sites in the structure's order. The gradients are calculated with harder PAW data than usual, which can change the gradients at elements other than Bi by about a tenth.", "Spin–orbit coupling is left out, which can move the gradients at and beside Tl and Bi. In our tests it moved some heavy elements' by next to nothing, and Bi's in Bi₂Se₃ by over half.", "The remaining notes are on the crystal's structure and ground state.", "Without spin–orbit coupling, the gap in r²SCAN+rVV10 of a compound of Pb, Bi or Po can be far wider than the real one, as it is in PbTe and Bi₂Te₃.", "With spin–orbit coupling a gap in r²SCAN+rVV10 is usually too narrow, so it needn't be nearer the real one than the gap without."], "caution": "Some of these results are doubtful; see the notes after them.", "values": {"sites": {"Li": {"Vzz_1e21_V_per_m2": 0.035, "asymmetry": 0.95, "isotope": "7Li", "quadrupole_coupling_size_MHz": 0.034, "highest_NQR_line_MHz": 0.019}, "Tl": {"Vzz_1e21_V_per_m2": 12.5, "asymmetry": 0.5}, "Bi": {"Vzz_1e21_V_per_m2": 11.5, "asymmetry": 0.23, "Vzz_axis": "at 13° to its shortest bond (to Cl)", "isotope": "209Bi", "quadrupole_coupling_size_MHz": 117, "highest_NQR_line_MHz": 19.4}, "Cl1": {"Vzz_1e21_V_per_m2": 10.3, "asymmetry": 0.91, "isotope": "35Cl", "quadrupole_coupling_size_MHz": 20.3, "highest_NQR_line_MHz": 11.4}, "Cl2": {"Vzz_1e21_V_per_m2": 8.96, "asymmetry": 0.19, "isotope": "35Cl", "quadrupole_coupling_size_MHz": 17.7, "highest_NQR_line_MHz": 8.9}, "Cl3": {"Vzz_1e21_V_per_m2": 8.88, "asymmetry": 0.21, "isotope": "35Cl", "quadrupole_coupling_size_MHz": 17.5, "highest_NQR_line_MHz": 8.83}}}, "structure": {"cell": {"a": 8.53, "b": 11.978, "c": 9.698, "beta": 110.66}, "sites": [["Li", "4e", 0, 0.3124, 0.25], ["Tl", "4e", 0, 0.6339, 0.25], ["Bi", "4a", 0, 0, 0], ["Cl", "4e", 0, 0.9007, 0.25], ["Cl", "8f", 0.1215, 0.201, 0.1176], ["Cl", "8f", 0.1821, 0.4262, 0.449]], "relaxed_in": "r²SCAN+rVV10", "starting_structure": "a calculated one from the Alexandria database"}, "ground_state": {"method": "r²SCAN+rVV10", "program": "dft", "energy_above_hull_meV_per_atom": 51, "magnetic_order": "none"}, "notes_on_the_results": {"notes": ["By Löwdin's projections, Bi's p orbital along the axis of Vzz holds 0.58 electrons, and the two across it 0.61 each on average. These counts move charge from anions to cations, so they compare only between sites with like neighbours, and to about 0.03 electron. In our tests an imbalance of under 0.2 electron followed the gradient poorly.", "Where the asymmetry is near 1, Vzz's sign and axis say little."]}, "run_times": {"this_property": ["r²SCAN+rVV10 single point with electric field gradients (16 atoms, 100 k-points, 800 eV cutoff): 49 s on 16 vCPUs (Intel Xeon).", "r²SCAN+rVV10 single point (16 atoms, 100 k-points): 25 s on 16 vCPUs (Intel Xeon).", "Together these used 20 vCPU-minutes."]}}